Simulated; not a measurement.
{"formula": "C4H8Cl2GeO2", "space_group": "C2/c", "property": "infrared spectrum", "method": {"name": "r²SCAN+rVV10, from the harmonic vibrations at Γ and the Born charges, with the response to a field in r²SCAN", "program": "dft", "known_error": "In our tests of r²SCAN on 200 measured infrared and Raman lines of 41 crystals, half of the frequencies were within 1.6% and nine in ten within 7%, soft ones worst, but no intensity was compared with a measurement."}, "notes": ["By symmetry, the optical modes are 25Ag + 26Bg, seen in Raman spectra alone; and 24Au + 24Bu, seen in infrared spectra alone.", "Only a few kinds of bond are examined in naming a mode's motion, so it may also stretch others.", "The lines are at their harmonic, transverse frequencies. Stability away from Γ wasn't calculated. Intensities are areas, averaged over directions and for a mole of the formula as it's written. A relative one has the largest as 100, and is null where symmetry forbids the line. Brackets give the direction of the field that is absorbed. Only the main shares of the kinetic energy are given.", "Harmonic stretches of bonds to H lie several per cent above the real ones.", "The remaining notes are on the crystal's structure and ground state.", "The gap in r²SCAN+rVV10 is typically 20 to 30% too narrow, by our tests."], "caution": "Some of these results are doubtful; see the notes after them.", "structure": {"cell": {"a": 7.521, "b": 11.63, "c": 8.576, "beta": 96.42}, "sites": [["Ge", "4e", 0, 0.0234, 0.25], ["H", "8f", 0.1211, 0.3599, 0.9066], ["H", "8f", 0.1205, 0.4313, 0.4075], ["H", "8f", 0.1636, 0.2899, 0.7294], ["H", "8f", 0.1636, 0.3603, 0.2314], ["C", "8f", 0.0984, 0.3631, 0.7784], ["C", "8f", 0.0984, 0.434, 0.2791], ["O", "8f", 0.1817, 0.4645, 0.7239], ["Cl", "8f", 0.0173, 0.1592, 0.4465]], "relaxed_in": "r²SCAN+rVV10", "starting_structure": "a measured one from the Crystallography Open Database"}, "values": {"infrared_active_lines": 48, "strongest_line_cm-1": 840, "its_intensity_km_per_mol": 389, "total_intensity_km_per_mol": 2014, "highest_polar_longitudinal_frequency_cm-1": 3120, "lines": [{"frequency_cm-1": 31, "symmetry": "Bg", "relative_intensity": null, "raman_active": true, "kinetic_energy": "C 47%, H 19%, Cl 19%", "motion": "turns C₄H₈O₂ groups"}, {"frequency_cm-1": 44, "symmetry": "Bg", "relative_intensity": null, "raman_active": true, "kinetic_energy": "C 34%, Ge 29%"}, {"frequency_cm-1": 58, "symmetry": "Ag", "relative_intensity": null, "raman_active": true, "kinetic_energy": "Ge 35%, C 25%, Cl 19%"}, {"frequency_cm-1": 61, "symmetry": "Bu (⊥ b)", "relative_intensity": 0, "raman_active": false, "kinetic_energy": "C 60%, H 26%", "motion": "turns C₄H₈O₂ groups"}, {"frequency_cm-1": 76, "symmetry": "Bg", "relative_intensity": null, "raman_active": true, "kinetic_energy": "Cl 68%, C 17%"}, {"frequency_cm-1": 84, "symmetry": "Bu (⊥ b)", "relative_intensity": 6, "raman_active": false, "kinetic_energy": "Cl 64%, C 20%"}, {"frequency_cm-1": 87, "symmetry": "Bg", "relative_intensity": null, "raman_active": true, "kinetic_energy": "Cl 29%, C 25%, Ge 24%"}, {"frequency_cm-1": 87, "symmetry": "Ag", "relative_intensity": null, "raman_active": true, "kinetic_energy": "Cl 67%, O 20%"}, {"frequency_cm-1": 92, "symmetry": "Bg", "relative_intensity": null, "raman_active": true, "kinetic_energy": "Ge 52%, C 17%, Cl 16%"}, {"frequency_cm-1": 93, "symmetry": "Au (∥ b)", "relative_intensity": 1, "raman_active": false, "kinetic_energy": "Cl 71%"}, {"frequency_cm-1": 96, "symmetry": "Bu (⊥ b)", "relative_intensity": 8, "raman_active": false, "kinetic_energy": "Ge 40%, C 24%, Cl 18%"}, {"frequency_cm-1": 104, "symmetry": "Bu (⊥ b)", "relative_intensity": 36, "raman_active": false, "kinetic_energy": "Ge 49%, C 20%, O 15%"}, {"frequency_cm-1": 114, "symmetry": "Bg", "relative_intensity": null, "raman_active": true, "kinetic_energy": "Ge 36%, C 28%, Cl 18%"}, {"frequency_cm-1": 119, "symmetry": "Ag", "relative_intensity": null, "raman_active": true, "kinetic_energy": "C 29%, Cl 29%, Ge 18%"}, {"frequency_cm-1": 119, "symmetry": "Au (∥ b)", "relative_intensity": 3, "raman_active": false, "kinetic_energy": "O 31%, C 30%, Cl 24%"}, {"frequency_cm-1": 130, "symmetry": "Au (∥ b)", "relative_intensity": 1, "raman_active": false, "kinetic_energy": "Cl 42%, O 29%, C 19%"}, {"frequency_cm-1": 130, "symmetry": "Bg", "relative_intensity": null, "raman_active": true, "kinetic_energy": "Cl 62%, C 18%"}, {"frequency_cm-1": 133, "symmetry": "Bu (⊥ b)", "relative_intensity": 0, "raman_active": false, "kinetic_energy": "Cl 55%, C 20%"}, {"frequency_cm-1": 139, "symmetry": "Ag", "relative_intensity": null, "raman_active": true, "kinetic_energy": "O 38%, Cl 33%, C 18%", "motion": "turns C₄H₈O₂ groups"}, {"frequency_cm-1": 163, "symmetry": "Bg", "relative_intensity": null, "raman_active": true, "kinetic_energy": "C 42%, O 28%", "motion": "turns C₄H₈O₂ groups"}, {"frequency_cm-1": 165, "symmetry": "Bu (⊥ b)", "relative_intensity": 7, "raman_active": false, "kinetic_energy": "C 39%, O 27%", "motion": "turns C₄H₈O₂ groups"}, {"frequency_cm-1": 167, "symmetry": "Ag", "relative_intensity": null, "raman_active": true, "kinetic_energy": "Cl 85%"}, {"frequency_cm-1": 176, "symmetry": "Au (∥ b)", "relative_intensity": 2, "raman_active": false, "kinetic_energy": "Cl 66%, Ge 28%"}, {"frequency_cm-1": 259, "symmetry": "Bu (⊥ b)", "relative_intensity": 64, "raman_active": false, "kinetic_energy": "Cl 68%, Ge 30%", "motion": "stretches Ge–Cl"}, {"frequency_cm-1": 272, "symmetry": "Ag", "relative_intensity": null, "raman_active": true, "kinetic_energy": "H 53%, C 40%", "motion": "bends C₄H₈O₂ groups"}, {"frequency_cm-1": 275, "symmetry": "Au (∥ b)", "relative_intensity": 0, "raman_active": false, "kinetic_energy": "H 53%, C 40%", "motion": "bends C₄H₈O₂ groups"}, {"frequency_cm-1": 282, "symmetry": "Bg", "relative_intensity": null, "raman_active": true, "kinetic_energy": "Cl 38%, O 21%, Ge 16%", "motion": "stretches Ge–Cl"}, {"frequency_cm-1": 294, "symmetry": "Bu (⊥ b)", "relative_intensity": 20, "raman_active": false, "kinetic_energy": "O 45%, H 29%, C 23%", "motion": "bends C₄H₈O₂ groups"}, {"frequency_cm-1": 302, "symmetry": "Ag", "relative_intensity": null, "raman_active": true, "kinetic_energy": "Cl 65%, Ge 33%", "motion": "stretches Ge–Cl"}, {"frequency_cm-1": 307, "symmetry": "Bg", "relative_intensity": null, "raman_active": true, "kinetic_energy": "Cl 27%, O 24%, Ge 20%"}, {"frequency_cm-1": 329, "symmetry": "Au (∥ b)", "relative_intensity": 27, "raman_active": false, "kinetic_energy": "Cl 64%, Ge 34%", "motion": "stretches Ge–Cl"}, {"frequency_cm-1": 423, "symmetry": "Au (∥ b)", "relative_intensity": 0, "raman_active": false, "kinetic_energy": "H 49%, C 28%, O 23%", "motion": "bends C₄H₈O₂ groups"}, {"frequency_cm-1": 425, "symmetry": "Ag", "relative_intensity": null, "raman_active": true, "kinetic_energy": "H 50%, C 28%, O 22%", "motion": "bends C₄H₈O₂ groups"}, {"frequency_cm-1": 479, "symmetry": "Au (∥ b)", "relative_intensity": 0, "raman_active": false, "kinetic_energy": "O 72%, C 22%", "motion": "bends C₄H₈O₂ groups"}, {"frequency_cm-1": 480, "symmetry": "Ag", "relative_intensity": null, "raman_active": true, "kinetic_energy": "O 71%, C 23%", "motion": "bends C₄H₈O₂ groups"}, {"frequency_cm-1": 490, "symmetry": "Bu (⊥ b)", "relative_intensity": 0, "raman_active": false, "kinetic_energy": "C 60%, H 33%", "motion": "bends C₄H₈O₂ groups"}, {"frequency_cm-1": 491, "symmetry": "Bg", "relative_intensity": null, "raman_active": true, "kinetic_energy": "C 60%, H 33%", "motion": "bends C₄H₈O₂ groups"}, {"frequency_cm-1": 621, "symmetry": "Bg", "relative_intensity": null, "raman_active": true, "kinetic_energy": "H 57%, O 24%, C 19%", "motion": "bends C₄H₈O₂ groups"}, {"frequency_cm-1": 622, "symmetry": "Bu (⊥ b)", "relative_intensity": 21, "raman_active": false, "kinetic_energy": "H 57%, O 24%, C 19%", "motion": "bends C₄H₈O₂ groups"}, {"frequency_cm-1": 834, "symmetry": "Ag", "relative_intensity": null, "raman_active": true, "kinetic_energy": "C 57%, O 27%, H 16%"}, {"frequency_cm-1": 836, "symmetry": "Au (∥ b)", "relative_intensity": 0, "raman_active": false, "kinetic_energy": "C 57%, O 27%, H 16%"}, {"frequency_cm-1": 840, "symmetry": "Bu (⊥ b)", "relative_intensity": 100, "raman_active": false, "kinetic_energy": "C 43%, O 36%, H 22%", "motion": "stretches C–O symmetrically"}, {"frequency_cm-1": 843, "symmetry": "Bg", "relative_intensity": null, "raman_active": true, "kinetic_energy": "C 42%, O 36%, H 22%", "motion": "stretches C–O symmetrically"}, {"frequency_cm-1": 856, "symmetry": "Bu (⊥ b)", "relative_intensity": 2, "raman_active": false, "kinetic_energy": "H 52%, C 32%, O 16%", "motion": "bends C₄H₈O₂ groups"}, {"frequency_cm-1": 857, "symmetry": "Bg", "relative_intensity": null, "raman_active": true, "kinetic_energy": "H 52%, C 32%, O 16%", "motion": "bends C₄H₈O₂ groups"}, {"frequency_cm-1": 901, "symmetry": "Ag", "relative_intensity": null, "raman_active": true, "kinetic_energy": "C 41%, H 37%, O 22%"}, {"frequency_cm-1": 901, "symmetry": "Au (∥ b)", "relative_intensity": 10, "raman_active": false, "kinetic_energy": "C 41%, H 37%, O 22%"}, {"frequency_cm-1": 1015, "symmetry": "Au (∥ b)", "relative_intensity": 0, "raman_active": false, "kinetic_energy": "C 52%, H 44%"}, {"frequency_cm-1": 1015, "symmetry": "Ag", "relative_intensity": null, "raman_active": true, "kinetic_energy": "C 52%, H 43%"}, {"frequency_cm-1": 1046, "symmetry": "Bu (⊥ b)", "relative_intensity": 6, "raman_active": false, "kinetic_energy": "C 52%, H 39%", "motion": "bends C₄H₈O₂ groups"}, {"frequency_cm-1": 1049, "symmetry": "Bg", "relative_intensity": null, "raman_active": true, "kinetic_energy": "C 52%, H 39%", "motion": "bends C₄H₈O₂ groups"}, {"frequency_cm-1": 1073, "symmetry": "Ag", "relative_intensity": null, "raman_active": true, "kinetic_energy": "C 51%, H 31%, O 18%"}, {"frequency_cm-1": 1080, "symmetry": "Au (∥ b)", "relative_intensity": 57, "raman_active": false, "kinetic_energy": "C 50%, H 35%, O 15%"}, {"frequency_cm-1": 1081, "symmetry": "Bg", "relative_intensity": null, "raman_active": true, "kinetic_energy": "C 52%, O 35%", "motion": "stretches C–O antisymmetrically"}, {"frequency_cm-1": 1082, "symmetry": "Bu (⊥ b)", "relative_intensity": 0, "raman_active": false, "kinetic_energy": "C 52%, O 35%", "motion": "stretches C–O antisymmetrically"}, {"frequency_cm-1": 1102, "symmetry": "Au (∥ b)", "relative_intensity": 37, "raman_active": false, "kinetic_energy": "C 58%, H 26%, O 16%"}, {"frequency_cm-1": 1103, "symmetry": "Ag", "relative_intensity": null, "raman_active": true, "kinetic_energy": "C 56%, H 31%"}, {"frequency_cm-1": 1136, "symmetry": "Ag", "relative_intensity": null, "raman_active": true, "kinetic_energy": "C 51%, H 42%", "motion": "bends C₄H₈O₂ groups"}, {"frequency_cm-1": 1139, "symmetry": "Au (∥ b)", "relative_intensity": 0, "raman_active": false, "kinetic_energy": "C 52%, H 42%", "motion": "bends C₄H₈O₂ groups"}, {"frequency_cm-1": 1226, "symmetry": "Bg", "relative_intensity": null, "raman_active": true, "kinetic_energy": "H 95%", "motion": "bends C₄H₈O₂ groups"}, {"frequency_cm-1": 1233, "symmetry": "Bu (⊥ b)", "relative_intensity": 0, "raman_active": false, "kinetic_energy": "H 95%", "motion": "bends C₄H₈O₂ groups"}, {"frequency_cm-1": 1269, "symmetry": "Au (∥ b)", "relative_intensity": 23, "raman_active": false, "kinetic_energy": "H 85%", "motion": "bends C₄H₈O₂ groups"}, {"frequency_cm-1": 1270, "symmetry": "Ag", "relative_intensity": null, "raman_active": true, "kinetic_energy": "H 85%", "motion": "bends C₄H₈O₂ groups"}, {"frequency_cm-1": 1307, "symmetry": "Bu (⊥ b)", "relative_intensity": 12, "raman_active": false, "kinetic_energy": "H 80%", "motion": "bends C₄H₈O₂ groups"}, {"frequency_cm-1": 1314, "symmetry": "Bg", "relative_intensity": null, "raman_active": true, "kinetic_energy": "H 80%", "motion": "bends C₄H₈O₂ groups"}, {"frequency_cm-1": 1318, "symmetry": "Au (∥ b)", "relative_intensity": 0, "raman_active": false, "kinetic_energy": "H 82%", "motion": "bends C₄H₈O₂ groups"}, {"frequency_cm-1": 1318, "symmetry": "Ag", "relative_intensity": null, "raman_active": true, "kinetic_energy": "H 81%", "motion": "bends C₄H₈O₂ groups"}, {"frequency_cm-1": 1343, "symmetry": "Bg", "relative_intensity": null, "raman_active": true, "kinetic_energy": "H 82%", "motion": "bends C₄H₈O₂ groups"}, {"frequency_cm-1": 1346, "symmetry": "Bu (⊥ b)", "relative_intensity": 0, "raman_active": false, "kinetic_energy": "H 82%", "motion": "bends C₄H₈O₂ groups"}, {"frequency_cm-1": 1383, "symmetry": "Ag", "relative_intensity": null, "raman_active": true, "kinetic_energy": "H 75%, C 23%", "motion": "bends C₄H₈O₂ groups"}, {"frequency_cm-1": 1387, "symmetry": "Bu (⊥ b)", "relative_intensity": 4, "raman_active": false, "kinetic_energy": "H 77%, C 22%", "motion": "bends C₄H₈O₂ groups"}, {"frequency_cm-1": 1387, "symmetry": "Au (∥ b)", "relative_intensity": 0, "raman_active": false, "kinetic_energy": "H 75%, C 23%", "motion": "bends C₄H₈O₂ groups"}, {"frequency_cm-1": 1389, "symmetry": "Bg", "relative_intensity": null, "raman_active": true, "kinetic_energy": "H 77%, C 22%", "motion": "bends C₄H₈O₂ groups"}, {"frequency_cm-1": 1408, "symmetry": "Au (∥ b)", "relative_intensity": 0, "raman_active": false, "kinetic_energy": "H 70%, C 29%", "motion": "bends C₄H₈O₂ groups"}, {"frequency_cm-1": 1410, "symmetry": "Ag", "relative_intensity": null, "raman_active": true, "kinetic_energy": "H 71%, C 28%", "motion": "bends C₄H₈O₂ groups"}, {"frequency_cm-1": 1453, "symmetry": "Bg", "relative_intensity": null, "raman_active": true, "kinetic_energy": "H 93%", "motion": "bends C₄H₈O₂ groups"}, {"frequency_cm-1": 1453, "symmetry": "Bu (⊥ b)", "relative_intensity": 1, "raman_active": false, "kinetic_energy": "H 93%", "motion": "bends C₄H₈O₂ groups"}, {"frequency_cm-1": 1459, "symmetry": "Ag", "relative_intensity": null, "raman_active": true, "kinetic_energy": "H 93%", "motion": "bends C₄H₈O₂ groups"}, {"frequency_cm-1": 1459, "symmetry": "Au (∥ b)", "relative_intensity": 1, "raman_active": false, "kinetic_energy": "H 93%", "motion": "bends C₄H₈O₂ groups"}, {"frequency_cm-1": 1462, "symmetry": "Bu (⊥ b)", "relative_intensity": 22, "raman_active": false, "kinetic_energy": "H 92%", "motion": "bends C₄H₈O₂ groups"}, {"frequency_cm-1": 1470, "symmetry": "Au (∥ b)", "relative_intensity": 0, "raman_active": false, "kinetic_energy": "H 91%", "motion": "bends C₄H₈O₂ groups"}, {"frequency_cm-1": 1472, "symmetry": "Bg", "relative_intensity": null, "raman_active": true, "kinetic_energy": "H 92%", "motion": "bends C₄H₈O₂ groups"}, {"frequency_cm-1": 1474, "symmetry": "Ag", "relative_intensity": null, "raman_active": true, "kinetic_energy": "H 91%", "motion": "bends C₄H₈O₂ groups"}, {"frequency_cm-1": 3013, "symmetry": "Au (∥ b)", "relative_intensity": 6, "raman_active": false, "kinetic_energy": "H 94%", "motion": "stretches C–H"}, {"frequency_cm-1": 3014, "symmetry": "Ag", "relative_intensity": null, "raman_active": true, "kinetic_energy": "H 94%", "motion": "stretches C–H"}, {"frequency_cm-1": 3022, "symmetry": "Ag", "relative_intensity": null, "raman_active": true, "kinetic_energy": "H 94%", "motion": "stretches C–H"}, {"frequency_cm-1": 3022, "symmetry": "Au (∥ b)", "relative_intensity": 3, "raman_active": false, "kinetic_energy": "H 94%", "motion": "stretches C–H"}, {"frequency_cm-1": 3023, "symmetry": "Bu (⊥ b)", "relative_intensity": 4, "raman_active": false, "kinetic_energy": "H 94%", "motion": "stretches C–H"}, {"frequency_cm-1": 3024, "symmetry": "Bg", "relative_intensity": null, "raman_active": true, "kinetic_energy": "H 94%", "motion": "stretches C–H"}, {"frequency_cm-1": 3032, "symmetry": "Bu (⊥ b)", "relative_intensity": 18, "raman_active": false, "kinetic_energy": "H 94%", "motion": "stretches C–H symmetrically"}, {"frequency_cm-1": 3033, "symmetry": "Bg", "relative_intensity": null, "raman_active": true, "kinetic_energy": "H 94%", "motion": "stretches C–H symmetrically"}, {"frequency_cm-1": 3111, "symmetry": "Ag", "relative_intensity": null, "raman_active": true, "kinetic_energy": "H 91%", "motion": "stretches C–H"}, {"frequency_cm-1": 3112, "symmetry": "Au (∥ b)", "relative_intensity": 3, "raman_active": false, "kinetic_energy": "H 91%", "motion": "stretches C–H"}, {"frequency_cm-1": 3115, "symmetry": "Bu (⊥ b)", "relative_intensity": 2, "raman_active": false, "kinetic_energy": "H 91%", "motion": "stretches C–H antisymmetrically"}, {"frequency_cm-1": 3115, "symmetry": "Bg", "relative_intensity": null, "raman_active": true, "kinetic_energy": "H 91%", "motion": "stretches C–H antisymmetrically"}, {"frequency_cm-1": 3117, "symmetry": "Au (∥ b)", "relative_intensity": 3, "raman_active": false, "kinetic_energy": "H 91%", "motion": "stretches C–H"}, {"frequency_cm-1": 3117, "symmetry": "Ag", "relative_intensity": null, "raman_active": true, "kinetic_energy": "H 91%", "motion": "stretches C–H"}, {"frequency_cm-1": 3120, "symmetry": "Bu (⊥ b)", "relative_intensity": 2, "raman_active": false, "kinetic_energy": "H 91%", "motion": "stretches C–H antisymmetrically"}, {"frequency_cm-1": 3120, "symmetry": "Bg", "relative_intensity": null, "raman_active": true, "kinetic_energy": "H 91%", "motion": "stretches C–H antisymmetrically"}]}, "ground_state": {"method": "r²SCAN+rVV10", "program": "dft", "energy_above_hull_meV_per_atom": 179, "magnetic_order": "none"}, "notes_on_the_results": {"notes": ["The Born charges, as means over directions and each element's atoms, are 2.52 for Ge, 0.02 for H, 0.51 for C, −1.25 for O and −1.11 for Cl. A line's dipole needn't follow from the mean Born charges, since their principal values run from 1.72 to 3.01 for Ge, from −0.01 to 1.19 for C, from −1.83 to −0.60 for O and from −2.06 to −0.48 for Cl.", "The lowest vibration at Γ, at 31 cm⁻¹, is too near zero to tell whether the crystal would distort."]}, "run_times": {"this_property": ["r²SCAN+rVV10 finite-difference Γ-point phonons with their ground state (34 atoms, 24 k-points): 2.1 min on 16 vCPUs (AMD EPYC).", "r²SCAN DFPT permittivity and Born charges with their ground state (34 atoms, 24 k-points, further k-points of its own for the field's response): 11 s on 16 vCPUs (AMD EPYC).", "Together these used 37 vCPU-minutes."]}}